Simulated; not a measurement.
{"material": "amorphous Nb₀.₆Ga₀.₄O₂.₁ on GaN", "family": "amorphous insulators on GaN and silicon carbide", "design": {"channel": "GaN", "host": "Nb", "guest": "Ga", "share": 0.4, "nitrogen": 0}, "what": "one periodic stack of amorphous Nb₀.₆Ga₀.₄O₂.₁ and GaN(0001), with two interfaces", "formula": "Ga134Nb22H18N120O85", "method": "Quenched from the melt with the learned potential PET-MAD, and partly relaxed in r²SCAN with the channel's inner planes held. The barriers use this stack's line-up, HSE06 edges for the channel, and dielectric-dependent PBE0 edges for the vibrating glass. The channel is two mirrored halves, whose backs are capped with hydrogen and face each other across a gap.", "check_against_measurements": {"summary": "Barriers for holes were compared with 18 photoemission values from three groups, mostly of simple oxides on GaN. A change of insulator within one group's values was 0.63 eV off, against 1.03 eV for predicting no change, but among the metal oxides alone it was hardly better than predicting no change. Barriers for electrons failed the same check (1.6 eV off, no better than no change), and oxynitrides, the interface's own dipole and the other properties are unchecked.", "properties": {"barrier for holes": {"bar": "missed, with an error in a change of 0.63 eV, where 0.5 was allowed and predicting no change gives 1.03", "least_change_taken_as_resolved": "0.65 eV"}}, "failed": {"barrier for electrons": "an error in a change of 1.63 eV, against a bar of 0.50 and 1.60 for predicting no change"}}, "known_limit": "Against 12 measured cases on GaN and SiC, ten of this method's conduction edges were within about 0.8 eV, as often high as low. MgO's was about 3 eV too low, and that of an oxide of Al and Ti 1.5 eV too high. So a change in the barrier for electrons between insulators was no better than predicting none.", "caveats": ["By our own rule, a cell is partly crystallised if its cations' strongest Bragg peak is over half a perfect crystal's. Glassy ones have 0.15 to 0.4 of it, and some lie between.", "The hybrid's gaps of these glasses can miss those of real films by about 2 eV either way. Silica's is 9.9 eV against a measured 8.9 (Afanas'ev and Stesmans, 2000), and MgO's barriers on GaN are 2.3 eV for holes and 0.1 for electrons, against a measured 1.2 and 2.8 (Supardan and colleagues, 2019)."], "quench_ps": 13.8, "partly_crystallised": false, "strongest_bragg_peak_of_the_cations": 0.233, "barriers_ev": {"electrons": 0.482, "holes": 1.916}, "r2scan_gap_at_one_k_point_ev": 1.803, "largest_force_left_ev_angstrom": 0.236, "structure_from_learned_potential": {"lattice_angstrom": [[9.567, 5.524, 0.0], [-9.567, 5.524, 0.0], [0.0, 0.0, 52.222]], "sites_fractional": [["Ga", 0.9971, 0.5001, 0.5364], ["Ga", 0.168, 0.8355, 0.5369], ["Ga", 0.9985, 0.9962, 0.5378], ["Ga", 0.1644, 0.3317, 0.5358], ["Ga", 0.3297, 0.6657, 0.5352], ["Ga", 0.3349, 0.1669, 0.5384], ["Ga", 0.4982, 0.4972, 0.537], ["Ga", 0.6555, 0.8292, 0.5399], ["Ga", 0.5021, 0.0058, 0.5378], ["Ga", 0.6662, 0.3353, 0.5372], ["Ga", 0.8359, 0.6684, 0.5377], ["Ga", 0.8305, 0.1661, 0.5376], ["N", 0.1634, 0.6668, 0.5243], ["N", 0.3351, 0.0026, 0.5248], ["N", 0.1664, 0.1647, 0.5255], ["N", 0.3325, 0.4985, 0.5244], ["N", 0.4963, 0.8355, 0.525], ["N", 0.4989, 0.3321, 0.5245], ["N", 0.6657, 0.6679, 0.5265], ["N", 0.8274, 0.9949, 0.5266], ["N", 0.6685, 0.1697, 0.5247], ["N", 0.8319, 0.5008, 0.5245], ["N", 0.0004, 0.8345, 0.5245], ["N", 0.9968, 0.3319, 0.5244], ["Ga", 0.1659, 0.6669, 0.4873], ["Ga", 0.334, 0.0007, 0.4878], ["Ga", 0.1671, 0.1659, 0.4879], ["Ga", 0.3335, 0.4995, 0.4873], ["Ga", 0.5003, 0.8344, 0.4878], ["Ga", 0.4998, 0.3327, 0.4876], ["Ga", 0.6669, 0.6674, 0.4884], ["Ga", 0.8322, 0.9989, 0.4885], ["Ga", 0.667, 0.1672, 0.4877], ["Ga", 0.8329, 0.5, 0.4875], ["Ga", 0.0001, 0.8335, 0.4876], ["Ga", 0.999, 0.333, 0.4874], ["N", 0.0, 0.5, 0.4753], ["N", 0.1667, 0.8333, 0.4753], ["N", 0.0, 0.0, 0.4753], ["N", 0.1667, 0.3333, 0.4753], ["N", 0.3333, 0.6667, 0.4753], ["N", 0.3333, 0.1667, 0.4753], ["N", 0.5, 0.5, 0.4753], ["N", 0.6667, 0.8333, 0.4753], ["N", 0.5, 0.0, 0.4753], ["N", 0.6667, 0.3333, 0.4753], ["N", 0.8333, 0.6667, 0.4753], ["N", 0.8333, 0.1667, 0.4753], ["Ga", 0.0, 0.5, 0.4378], ["Ga", 0.1667, 0.8333, 0.4378], ["Ga", 0.0, 0.0, 0.4378], ["Ga", 0.1667, 0.3333, 0.4378], ["Ga", 0.3333, 0.6667, 0.4378], ["Ga", 0.3333, 0.1667, 0.4378], ["Ga", 0.5, 0.5, 0.4378], ["Ga", 0.6667, 0.8333, 0.4378], ["Ga", 0.5, 0.0, 0.4378], ["Ga", 0.6667, 0.3333, 0.4378], ["Ga", 0.8333, 0.6667, 0.4378], ["Ga", 0.8333, 0.1667, 0.4378], ["N", 0.1667, 0.6667, 0.4256], ["N", 0.3333, 1.0, 0.4256], ["N", 0.1667, 0.1667, 0.4256], ["N", 0.3333, 0.5, 0.4256], ["N", 0.5, 0.8333, 0.4256], ["N", 0.5, 0.3333, 0.4256], ["N", 0.6667, 0.6667, 0.4256], ["N", 0.8333, 1.0, 0.4256], ["N", 0.6667, 0.1667, 0.4256], ["N", 0.8333, 0.5, 0.4256], ["N", 0.0, 0.8333, 0.4256], ["N", 1.0, 0.3333, 0.4256], ["Ga", 0.1667, 0.6667, 0.3881], ["Ga", 0.3333, 1.0, 0.3881], ["Ga", 0.1667, 0.1667, 0.3881], ["Ga", 0.3333, 0.5, 0.3881], ["Ga", 0.5, 0.8333, 0.3881], ["Ga", 0.5, 0.3333, 0.3881], ["Ga", 0.6667, 0.6667, 0.3881], ["Ga", 0.8333, 1.0, 0.3881], ["Ga", 0.6667, 0.1667, 0.3881], ["Ga", 0.8333, 0.5, 0.3881], ["Ga", 0.0, 0.8333, 0.3881], ["Ga", 1.0, 0.3333, 0.3881], ["N", 0.0, 0.5, 0.3758], ["N", 0.1667, 0.8333, 0.3758], ["N", 0.0, 0.0, 0.3758], ["N", 0.1667, 0.3333, 0.3758], ["N", 0.3333, 0.6667, 0.3758], ["N", 0.3333, 0.1667, 0.3758], ["N", 0.5, 0.5, 0.3758], ["N", 0.6667, 0.8333, 0.3758], ["N", 0.5, 0.0, 0.3758], ["N", 0.6667, 0.3333, 0.3758], ["N", 0.8333, 0.6667, 0.3758], ["N", 0.8333, 0.1667, 0.3758], ["Ga", 0.0, 0.5, 0.3383], ["Ga", 0.1667, 0.8333, 0.3383], ["Ga", 0.0, 0.0, 0.3383], ["Ga", 0.1667, 0.3333, 0.3383], ["Ga", 0.3333, 0.6667, 0.3383], ["Ga", 0.3333, 0.1667, 0.3383], ["Ga", 0.5, 0.5, 0.3383], ["Ga", 0.6667, 0.8333, 0.3383], ["Ga", 0.5, 0.0, 0.3383], ["Ga", 0.6667, 0.3333, 0.3383], ["Ga", 0.8333, 0.6667, 0.3383], ["Ga", 0.8333, 0.1667, 0.3383], ["N", 0.1667, 0.6667, 0.3261], ["N", 0.3333, 1.0, 0.3261], ["N", 0.1667, 0.1667, 0.3261], ["N", 0.3333, 0.5, 0.3261], ["N", 0.5, 0.8333, 0.3261], ["N", 0.5, 0.3333, 0.3261], ["N", 0.6667, 0.6667, 0.3261], ["N", 0.8333, 1.0, 0.3261], ["N", 0.6667, 0.1667, 0.3261], ["N", 0.8333, 0.5, 0.3261], ["N", 0.0, 0.8333, 0.3261], ["N", 1.0, 0.3333, 0.3261], ["H", 0.3333, 1.0, 0.3066], ["H", 0.1667, 0.1667, 0.3066], ["H", 0.3333, 0.5, 0.3066], ["H", 0.5, 0.8333, 0.3066], ["H", 0.6667, 0.6667, 0.3066], ["H", 0.6667, 0.1667, 0.3066], ["H", 0.8333, 0.5, 0.3066], ["H", 0.0, 0.8333, 0.3066], ["H", 1.0, 0.3333, 0.3066], ["Ga", 0.9975, 0.4997, 0.0], ["Ga", 0.1681, 0.8304, 0.9999], ["Ga", 0.001, 0.0037, 0.0038], ["Ga", 0.1699, 0.3348, 0.0018], ["Ga", 0.3343, 0.6663, 0.0001], ["Ga", 0.3318, 0.1641, 0.9982], ["Ga", 0.4995, 0.5002, 0.0001], ["Ga", 0.6683, 0.8359, 0.9986], ["Ga", 0.5006, 0.0014, 0.0003], ["Ga", 0.6622, 0.3318, 0.9998], ["Ga", 0.8321, 0.6729, 0.9968], ["Ga", 0.8323, 0.1672, 0.0014], ["N", 0.166, 0.6646, 0.0125], ["N", 0.3327, 0.9987, 0.0119], ["N", 0.1705, 0.1681, 0.0132], ["N", 0.3366, 0.5036, 0.0133], ["N", 0.5012, 0.8335, 0.0118], ["N", 0.495, 0.3316, 0.0122], ["N", 0.6676, 0.6695, 0.0112], ["N", 0.8305, 0.9997, 0.0134], ["N", 0.6656, 0.1684, 0.0129], ["N", 0.8306, 0.5041, 0.0104], ["N", 0.0003, 0.8315, 0.0115], ["N", 1.0, 0.3344, 0.0121], ["Ga", 0.167, 0.6665, 0.0497], ["Ga", 0.3334, 0.0003, 0.0494], ["Ga", 0.1686, 0.1674, 0.0502], ["Ga", 0.3346, 0.5012, 0.05], ["Ga", 0.5005, 0.8332, 0.0493], ["Ga", 0.4988, 0.3328, 0.0493], ["Ga", 0.6673, 0.6674, 0.049], ["Ga", 0.8318, 0.9994, 0.0503], ["Ga", 0.6661, 0.167, 0.0499], ["Ga", 0.8326, 0.501, 0.0488], ["Ga", 0.9997, 0.8315, 0.0494], ["Ga", 0.0001, 0.3337, 0.0498], ["N", 0.0, 0.5, 0.062], ["N", 0.1667, 0.8333, 0.062], ["N", 0.0, 0.0, 0.062], ["N", 0.1667, 0.3333, 0.062], ["N", 0.3333, 0.6667, 0.062], ["N", 0.3333, 0.1667, 0.062], ["N", 0.5, 0.5, 0.062], ["N", 0.6667, 0.8333, 0.062], ["N", 0.5, 0.0, 0.062], ["N", 0.6667, 0.3333, 0.062], ["N", 0.8333, 0.6667, 0.062], ["N", 0.8333, 0.1667, 0.062], ["Ga", 0.0, 0.5, 0.0995], ["Ga", 0.1667, 0.8333, 0.0995], ["Ga", 0.0, 0.0, 0.0995], ["Ga", 0.1667, 0.3333, 0.0995], ["Ga", 0.3333, 0.6667, 0.0995], ["Ga", 0.3333, 0.1667, 0.0995], ["Ga", 0.5, 0.5, 0.0995], ["Ga", 0.6667, 0.8333, 0.0995], ["Ga", 0.5, 0.0, 0.0995], ["Ga", 0.6667, 0.3333, 0.0995], ["Ga", 0.8333, 0.6667, 0.0995], ["Ga", 0.8333, 0.1667, 0.0995], ["N", 0.1667, 0.6667, 0.1117], ["N", 0.3333, 1.0, 0.1117], ["N", 0.1667, 0.1667, 0.1117], ["N", 0.3333, 0.5, 0.1117], ["N", 0.5, 0.8333, 0.1117], ["N", 0.5, 0.3333, 0.1117], ["N", 0.6667, 0.6667, 0.1117], ["N", 0.8333, 1.0, 0.1117], ["N", 0.6667, 0.1667, 0.1117], ["N", 0.8333, 0.5, 0.1117], ["N", 0.0, 0.8333, 0.1117], ["N", 1.0, 0.3333, 0.1117], ["Ga", 0.1667, 0.6667, 0.1492], ["Ga", 0.3333, 1.0, 0.1492], ["Ga", 0.1667, 0.1667, 0.1492], ["Ga", 0.3333, 0.5, 0.1492], ["Ga", 0.5, 0.8333, 0.1492], ["Ga", 0.5, 0.3333, 0.1492], ["Ga", 0.6667, 0.6667, 0.1492], ["Ga", 0.8333, 1.0, 0.1492], ["Ga", 0.6667, 0.1667, 0.1492], ["Ga", 0.8333, 0.5, 0.1492], ["Ga", 0.0, 0.8333, 0.1492], ["Ga", 1.0, 0.3333, 0.1492], ["N", 0.0, 0.5, 0.1615], ["N", 0.1667, 0.8333, 0.1615], ["N", 0.0, 0.0, 0.1615], ["N", 0.1667, 0.3333, 0.1615], ["N", 0.3333, 0.6667, 0.1615], ["N", 0.3333, 0.1667, 0.1615], ["N", 0.5, 0.5, 0.1615], ["N", 0.6667, 0.8333, 0.1615], ["N", 0.5, 0.0, 0.1615], ["N", 0.6667, 0.3333, 0.1615], ["N", 0.8333, 0.6667, 0.1615], ["N", 0.8333, 0.1667, 0.1615], ["Ga", 0.0, 0.5, 0.1989], ["Ga", 0.1667, 0.8333, 0.1989], ["Ga", 0.0, 0.0, 0.1989], ["Ga", 0.1667, 0.3333, 0.1989], ["Ga", 0.3333, 0.6667, 0.1989], ["Ga", 0.3333, 0.1667, 0.1989], ["Ga", 0.5, 0.5, 0.1989], ["Ga", 0.6667, 0.8333, 0.1989], ["Ga", 0.5, 0.0, 0.1989], ["Ga", 0.6667, 0.3333, 0.1989], ["Ga", 0.8333, 0.6667, 0.1989], ["Ga", 0.8333, 0.1667, 0.1989], ["N", 0.1667, 0.6667, 0.2112], ["N", 0.3333, 1.0, 0.2112], ["N", 0.1667, 0.1667, 0.2112], ["N", 0.3333, 0.5, 0.2112], ["N", 0.5, 0.8333, 0.2112], ["N", 0.5, 0.3333, 0.2112], ["N", 0.6667, 0.6667, 0.2112], ["N", 0.8333, 1.0, 0.2112], ["N", 0.6667, 0.1667, 0.2112], ["N", 0.8333, 0.5, 0.2112], ["N", 0.0, 0.8333, 0.2112], ["N", 1.0, 0.3333, 0.2112], ["H", 0.3333, 1.0, 0.2307], ["H", 0.1667, 0.1667, 0.2307], ["H", 0.3333, 0.5, 0.2307], ["H", 0.5, 0.8333, 0.2307], ["H", 0.6667, 0.6667, 0.2307], ["H", 0.6667, 0.1667, 0.2307], ["H", 0.8333, 0.5, 0.2307], ["H", 0.0, 0.8333, 0.2307], ["H", 1.0, 0.3333, 0.2307], ["O", 0.8539, 0.0272, 0.925], ["O", 0.7753, 0.9892, 0.8216], ["O", 0.7234, 0.7523, 0.7975], ["Nb", 0.2205, 0.3549, 0.6388], ["Ga", 0.654, 0.632, 0.9393], ["Nb", 0.5174, 0.3191, 0.9389], ["O", 0.282, 0.4733, 0.6674], ["O", 0.026, 0.3899, 0.768], ["Nb", 0.7122, 0.6747, 0.6287], ["O", 0.9973, 0.4951, 0.5721], ["O", 0.5713, 0.4371, 0.8206], ["O", 0.9934, 0.9185, 0.8174], ["Ga", 0.8931, 0.1577, 0.6436], ["Ga", 0.6389, 0.928, 0.846], ["O", 0.8805, 0.1503, 0.7339], ["O", 0.4815, 0.3527, 0.7241], ["O", 0.6782, 0.354, 0.5725], ["Nb", 0.8198, 0.805, 0.8754], ["O", 0.9908, 0.1393, 0.7827], ["O", 0.6504, 0.4813, 0.9241], ["O", 0.6229, 0.7801, 0.8668], ["O", 0.3608, 0.1304, 0.8233], ["O", 0.1877, 0.8669, 0.5713], ["O", 0.0189, 0.4333, 0.7115], ["Nb", 0.0078, 0.7366, 0.8415], ["O", 0.2526, 0.5209, 0.6141], ["O", 0.5372, 0.886, 0.9118], ["Ga", 0.2401, 0.9794, 0.9443], ["Ga", 0.9892, 0.15, 0.5854], ["Ga", 0.8495, 0.514, 0.5912], ["O", 0.7313, 0.0924, 0.6248], ["O", 0.8768, 0.6752, 0.5716], ["O", 0.0054, 0.8388, 0.8713], ["O", 0.8223, 0.7177, 0.9607], ["O", 0.3508, 0.3329, 0.9259], ["O", 0.8053, 0.149, 0.9667], ["Nb", 0.3238, 0.4654, 0.9418], ["Nb", 0.7357, 0.5958, 0.8048], ["Ga", 0.1426, 0.4808, 0.5856], ["O", 0.8215, 0.3543, 0.6103], ["O", 0.374, 0.3518, 0.6201], ["O", 0.9956, 0.015, 0.9692], ["Nb", 0.8784, 0.9488, 0.7992], ["O", 0.4009, 0.8531, 0.6075], ["Ga", 0.2, 0.6723, 0.8824], ["O", 0.1994, 0.9613, 0.6141], ["O", 0.1224, 0.6808, 0.9133], ["O", 0.3211, 0.6114, 0.8795], ["O", 0.4637, 0.1169, 0.8676], ["O", 0.8893, 0.9024, 0.7598], ["O", 0.3013, 0.6311, 0.5699], ["O", 0.3359, 0.1426, 0.9628], ["O", 0.2115, 0.3524, 0.9681], ["Nb", 0.0333, 0.8348, 0.5989], ["O", 0.0553, 0.6243, 0.8589], ["O", 0.514, 0.2031, 0.9142], ["O", 0.4698, 0.256, 0.7751], ["Nb", 0.67, 0.0118, 0.9467], ["O", 0.0264, 0.3338, 0.6569], ["O", 0.2699, 0.3416, 0.8031], ["O", 0.2815, 0.4321, 0.7505], ["O", 0.4852, 0.4629, 0.5718], ["O", 0.3391, 0.9527, 0.9195], ["Nb", 0.9125, 0.9073, 0.9415], ["O", 0.785, 0.7622, 0.9105], ["Nb", 0.1547, 0.3175, 0.7749], ["Nb", 0.9856, 0.0512, 0.7393], ["Nb", 0.415, 0.2883, 0.8057], ["Ga", 0.0564, 0.0988, 0.6809], ["O", 0.5068, 0.5058, 0.9645], ["O", 0.5182, 0.9899, 0.9652], ["O", 0.1758, 0.1753, 0.7516], ["O", 0.0757, 0.9396, 0.9275], ["O", 0.8809, 0.9948, 0.8735], ["O", 0.6951, 0.5174, 0.7724], ["Nb", 0.1575, 0.6348, 0.9453], ["Nb", 0.8308, 0.1193, 0.8929], ["O", 0.5225, 0.0438, 0.5723], ["O", 0.6866, 0.8568, 0.9621], ["O", 0.583, 0.7935, 0.5736], ["O", 0.6948, 0.1354, 0.9172], ["O", 0.7283, 0.6547, 0.6606], ["Ga", 0.5986, 0.3714, 0.7497], ["O", 0.0208, 0.9858, 0.7099], ["O", 0.9613, 0.286, 0.887], ["O", 0.915, 0.6258, 0.8098], ["O", 0.6275, 0.3147, 0.9658], ["O", 0.8264, 0.1538, 0.5736], ["O", 0.6699, 0.0612, 0.8703], ["O", 0.1814, 0.8167, 0.9642], ["O", 0.035, 0.2123, 0.618], ["Nb", 0.9094, 0.3319, 0.7387], ["O", 0.1892, 0.1942, 0.657], ["O", 0.8861, 0.0466, 0.6693], ["O", 0.5199, 0.1818, 0.6109], ["O", 0.9912, 0.6661, 0.6124], ["O", 0.7941, 0.6802, 0.8457], ["Ga", 0.4861, 0.719, 0.8946], ["O", 0.4954, 0.9297, 0.8277], ["Nb", 0.4405, 0.7206, 0.5985], ["Nb", 0.3732, 0.974, 0.843], ["Ga", 0.1194, 0.3956, 0.6871], ["O", 0.1915, 0.8556, 0.8292], ["O", 0.3648, 0.1772, 0.5739], ["Ga", 0.3557, 0.0, 0.5924], ["O", 0.1313, 0.3197, 0.5708], ["O", 0.0005, 0.9995, 0.5735], ["O", 0.1503, 0.2651, 0.7056], ["O", 0.8788, 0.8373, 0.6172], ["O", 0.0033, 0.5202, 0.9645], ["O", 0.32, 0.6506, 0.9646], ["O", 0.6747, 0.5023, 0.6111], ["Ga", 0.3081, 0.3201, 0.7264], ["Nb", 0.4923, 0.0328, 0.8985], ["O", 0.499, 0.6268, 0.9234], ["Nb", 0.689, 0.1826, 0.5993], ["Nb", 0.4932, 0.3414, 0.5956], ["O", 0.1882, 0.4971, 0.9271], ["O", 0.3389, 0.8636, 0.8734], ["O", 0.7449, 0.3363, 0.7414], ["O", 0.5495, 0.6942, 0.6241]]}, "structure_after_r2scan": {"lattice_angstrom": [[9.567, 5.524, 0.0], [-9.567, 5.524, 0.0], [0.0, 0.0, 52.222]], "sites_fractional": [["Ga", 0.9994, 0.5014, 0.5371], ["Ga", 0.1692, 0.836, 0.5366], ["Ga", 0.0007, 0.9972, 0.5371], ["Ga", 0.1653, 0.3321, 0.5358], ["Ga", 0.3327, 0.6659, 0.5361], ["Ga", 0.3369, 0.1687, 0.5378], ["Ga", 0.4998, 0.4979, 0.5372], ["Ga", 0.6597, 0.8294, 0.5392], ["Ga", 0.5019, 0.0036, 0.538], ["Ga", 0.6676, 0.3352, 0.537], ["Ga", 0.8378, 0.6691, 0.5374], ["Ga", 0.8312, 0.1659, 0.5375], ["N", 0.1663, 0.6673, 0.5248], ["N", 0.3365, 0.0032, 0.5247], ["N", 0.168, 0.1659, 0.5253], ["N", 0.3338, 0.4984, 0.5246], ["N", 0.4982, 0.835, 0.5252], ["N", 0.5012, 0.3337, 0.5245], ["N", 0.6676, 0.667, 0.5261], ["N", 0.8303, 0.9964, 0.5263], ["N", 0.6683, 0.1683, 0.525], ["N", 0.8345, 0.5013, 0.5247], ["N", 0.002, 0.835, 0.5243], ["N", 0.9974, 0.333, 0.5247], ["Ga", 0.1664, 0.6668, 0.4875], ["Ga", 0.3342, 0.0008, 0.4877], ["Ga", 0.1673, 0.1663, 0.4878], ["Ga", 0.3337, 0.4997, 0.4874], ["Ga", 0.5001, 0.8343, 0.4879], ["Ga", 0.5001, 0.3332, 0.4876], ["Ga", 0.6671, 0.667, 0.4883], ["Ga", 0.8325, 0.9991, 0.4883], ["Ga", 0.6668, 0.1668, 0.4878], ["Ga", 0.8335, 0.5002, 0.4876], ["Ga", 0.0002, 0.8335, 0.4874], ["Ga", 0.9991, 0.3333, 0.4875], ["N", 0.0, 0.5, 0.4753], ["N", 0.1667, 0.8333, 0.4753], ["N", 0.0, 0.0, 0.4753], ["N", 0.1667, 0.3333, 0.4753], ["N", 0.3333, 0.6667, 0.4753], ["N", 0.3333, 0.1667, 0.4753], ["N", 0.5, 0.5, 0.4753], ["N", 0.6667, 0.8333, 0.4753], ["N", 0.5, 0.0, 0.4753], ["N", 0.6667, 0.3333, 0.4753], ["N", 0.8333, 0.6667, 0.4753], ["N", 0.8333, 0.1667, 0.4753], ["Ga", 0.0, 0.5, 0.4378], ["Ga", 0.1667, 0.8333, 0.4378], ["Ga", 0.0, 0.0, 0.4378], ["Ga", 0.1667, 0.3333, 0.4378], ["Ga", 0.3333, 0.6667, 0.4378], ["Ga", 0.3333, 0.1667, 0.4378], ["Ga", 0.5, 0.5, 0.4378], ["Ga", 0.6667, 0.8333, 0.4378], ["Ga", 0.5, 0.0, 0.4378], ["Ga", 0.6667, 0.3333, 0.4378], ["Ga", 0.8333, 0.6667, 0.4378], ["Ga", 0.8333, 0.1667, 0.4378], ["N", 0.1667, 0.6667, 0.4256], ["N", 0.3333, 1.0, 0.4256], ["N", 0.1667, 0.1667, 0.4256], ["N", 0.3333, 0.5, 0.4256], ["N", 0.5, 0.8333, 0.4256], ["N", 0.5, 0.3333, 0.4256], ["N", 0.6667, 0.6667, 0.4256], ["N", 0.8333, 1.0, 0.4256], ["N", 0.6667, 0.1667, 0.4256], ["N", 0.8333, 0.5, 0.4256], ["N", 0.0, 0.8333, 0.4256], ["N", 1.0, 0.3333, 0.4256], ["Ga", 0.1667, 0.6667, 0.3881], ["Ga", 0.3333, 1.0, 0.3881], ["Ga", 0.1667, 0.1667, 0.3881], ["Ga", 0.3333, 0.5, 0.3881], ["Ga", 0.5, 0.8333, 0.3881], ["Ga", 0.5, 0.3333, 0.3881], ["Ga", 0.6667, 0.6667, 0.3881], ["Ga", 0.8333, 1.0, 0.3881], ["Ga", 0.6667, 0.1667, 0.3881], ["Ga", 0.8333, 0.5, 0.3881], ["Ga", 0.0, 0.8333, 0.3881], ["Ga", 1.0, 0.3333, 0.3881], ["N", 0.0, 0.5, 0.3758], ["N", 0.1667, 0.8333, 0.3758], ["N", 0.0, 0.0, 0.3758], ["N", 0.1667, 0.3333, 0.3758], ["N", 0.3333, 0.6667, 0.3758], ["N", 0.3333, 0.1667, 0.3758], ["N", 0.5, 0.5, 0.3758], ["N", 0.6667, 0.8333, 0.3758], ["N", 0.5, 0.0, 0.3758], ["N", 0.6667, 0.3333, 0.3758], ["N", 0.8333, 0.6667, 0.3758], ["N", 0.8333, 0.1667, 0.3758], ["Ga", 0.0, 0.5, 0.3383], ["Ga", 0.1667, 0.8333, 0.3383], ["Ga", 0.0, 0.0, 0.3383], ["Ga", 0.1667, 0.3333, 0.3383], ["Ga", 0.3333, 0.6667, 0.3383], ["Ga", 0.3333, 0.1667, 0.3383], ["Ga", 0.5, 0.5, 0.3383], ["Ga", 0.6667, 0.8333, 0.3383], ["Ga", 0.5, 0.0, 0.3383], ["Ga", 0.6667, 0.3333, 0.3383], ["Ga", 0.8333, 0.6667, 0.3383], ["Ga", 0.8333, 0.1667, 0.3383], ["N", 0.1667, 0.6667, 0.3261], ["N", 0.3333, 1.0, 0.3261], ["N", 0.1667, 0.1667, 0.3261], ["N", 0.3333, 0.5, 0.3261], ["N", 0.5, 0.8333, 0.3261], ["N", 0.5, 0.3333, 0.3261], ["N", 0.6667, 0.6667, 0.3261], ["N", 0.8333, 1.0, 0.3261], ["N", 0.6667, 0.1667, 0.3261], ["N", 0.8333, 0.5, 0.3261], ["N", 0.0, 0.8333, 0.3261], ["N", 1.0, 0.3333, 0.3261], ["H", 0.3333, 1.0, 0.3066], ["H", 0.1667, 0.1667, 0.3066], ["H", 0.3333, 0.5, 0.3066], ["H", 0.5, 0.8333, 0.3066], ["H", 0.6667, 0.6667, 0.3066], ["H", 0.6667, 0.1667, 0.3066], ["H", 0.8333, 0.5, 0.3066], ["H", 0.0, 0.8333, 0.3066], ["H", 1.0, 0.3333, 0.3066], ["Ga", 0.997, 0.4992, 0.0004], ["Ga", 0.1695, 0.8307, 0.0002], ["Ga", 0.0014, 0.0029, 0.0037], ["Ga", 0.1697, 0.3336, 0.0017], ["Ga", 0.3338, 0.6651, 0.0004], ["Ga", 0.3331, 0.1643, 0.9982], ["Ga", 0.4987, 0.4995, 0.0007], ["Ga", 0.6677, 0.8334, 0.9986], ["Ga", 0.5016, 0.0004, 0.0002], ["Ga", 0.6624, 0.3318, 0.9997], ["Ga", 0.8339, 0.6732, 0.9973], ["Ga", 0.8316, 0.1653, 0.0013], ["N", 0.1662, 0.6642, 0.0126], ["N", 0.3343, 0.999, 0.0119], ["N", 0.1711, 0.1675, 0.0132], ["N", 0.3354, 0.5023, 0.0135], ["N", 0.5014, 0.8323, 0.0118], ["N", 0.4956, 0.3313, 0.0122], ["N", 0.6682, 0.6685, 0.0115], ["N", 0.8303, 0.9978, 0.0132], ["N", 0.666, 0.1682, 0.0128], ["N", 0.8305, 0.5036, 0.0107], ["N", 0.0019, 0.8317, 0.0117], ["N", 0.9996, 0.3331, 0.0119], ["Ga", 0.167, 0.6665, 0.0498], ["Ga", 0.3337, 0.0004, 0.0494], ["Ga", 0.1688, 0.1675, 0.0501], ["Ga", 0.3342, 0.5009, 0.0502], ["Ga", 0.5005, 0.8331, 0.0493], ["Ga", 0.4988, 0.3326, 0.0494], ["Ga", 0.6673, 0.6674, 0.0492], ["Ga", 0.8317, 0.9992, 0.0502], ["Ga", 0.6661, 0.1669, 0.0498], ["Ga", 0.8324, 0.5009, 0.0489], ["Ga", 0.9999, 0.8316, 0.0495], ["Ga", 0.0, 0.3335, 0.0497], ["N", 0.0, 0.5, 0.062], ["N", 0.1667, 0.8333, 0.062], ["N", 0.0, 0.0, 0.062], ["N", 0.1667, 0.3333, 0.062], ["N", 0.3333, 0.6667, 0.062], ["N", 0.3333, 0.1667, 0.062], ["N", 0.5, 0.5, 0.062], ["N", 0.6667, 0.8333, 0.062], ["N", 0.5, 0.0, 0.062], ["N", 0.6667, 0.3333, 0.062], ["N", 0.8333, 0.6667, 0.062], ["N", 0.8333, 0.1667, 0.062], ["Ga", 0.0, 0.5, 0.0995], ["Ga", 0.1667, 0.8333, 0.0995], ["Ga", 0.0, 0.0, 0.0995], ["Ga", 0.1667, 0.3333, 0.0995], ["Ga", 0.3333, 0.6667, 0.0995], ["Ga", 0.3333, 0.1667, 0.0995], ["Ga", 0.5, 0.5, 0.0995], ["Ga", 0.6667, 0.8333, 0.0995], ["Ga", 0.5, 0.0, 0.0995], ["Ga", 0.6667, 0.3333, 0.0995], ["Ga", 0.8333, 0.6667, 0.0995], ["Ga", 0.8333, 0.1667, 0.0995], ["N", 0.1667, 0.6667, 0.1117], ["N", 0.3333, 1.0, 0.1117], ["N", 0.1667, 0.1667, 0.1117], ["N", 0.3333, 0.5, 0.1117], ["N", 0.5, 0.8333, 0.1117], ["N", 0.5, 0.3333, 0.1117], ["N", 0.6667, 0.6667, 0.1117], ["N", 0.8333, 1.0, 0.1117], ["N", 0.6667, 0.1667, 0.1117], ["N", 0.8333, 0.5, 0.1117], ["N", 0.0, 0.8333, 0.1117], ["N", 1.0, 0.3333, 0.1117], ["Ga", 0.1667, 0.6667, 0.1492], ["Ga", 0.3333, 1.0, 0.1492], ["Ga", 0.1667, 0.1667, 0.1492], ["Ga", 0.3333, 0.5, 0.1492], ["Ga", 0.5, 0.8333, 0.1492], ["Ga", 0.5, 0.3333, 0.1492], ["Ga", 0.6667, 0.6667, 0.1492], ["Ga", 0.8333, 1.0, 0.1492], ["Ga", 0.6667, 0.1667, 0.1492], ["Ga", 0.8333, 0.5, 0.1492], ["Ga", 0.0, 0.8333, 0.1492], ["Ga", 1.0, 0.3333, 0.1492], ["N", 0.0, 0.5, 0.1615], ["N", 0.1667, 0.8333, 0.1615], ["N", 0.0, 0.0, 0.1615], ["N", 0.1667, 0.3333, 0.1615], ["N", 0.3333, 0.6667, 0.1615], ["N", 0.3333, 0.1667, 0.1615], ["N", 0.5, 0.5, 0.1615], ["N", 0.6667, 0.8333, 0.1615], ["N", 0.5, 0.0, 0.1615], ["N", 0.6667, 0.3333, 0.1615], ["N", 0.8333, 0.6667, 0.1615], ["N", 0.8333, 0.1667, 0.1615], ["Ga", 0.0, 0.5, 0.1989], ["Ga", 0.1667, 0.8333, 0.1989], ["Ga", 0.0, 0.0, 0.1989], ["Ga", 0.1667, 0.3333, 0.1989], ["Ga", 0.3333, 0.6667, 0.1989], ["Ga", 0.3333, 0.1667, 0.1989], ["Ga", 0.5, 0.5, 0.1989], ["Ga", 0.6667, 0.8333, 0.1989], ["Ga", 0.5, 0.0, 0.1989], ["Ga", 0.6667, 0.3333, 0.1989], ["Ga", 0.8333, 0.6667, 0.1989], ["Ga", 0.8333, 0.1667, 0.1989], ["N", 0.1667, 0.6667, 0.2112], ["N", 0.3333, 1.0, 0.2112], ["N", 0.1667, 0.1667, 0.2112], ["N", 0.3333, 0.5, 0.2112], ["N", 0.5, 0.8333, 0.2112], ["N", 0.5, 0.3333, 0.2112], ["N", 0.6667, 0.6667, 0.2112], ["N", 0.8333, 1.0, 0.2112], ["N", 0.6667, 0.1667, 0.2112], ["N", 0.8333, 0.5, 0.2112], ["N", 0.0, 0.8333, 0.2112], ["N", 1.0, 0.3333, 0.2112], ["H", 0.3333, 1.0, 0.2307], ["H", 0.1667, 0.1667, 0.2307], ["H", 0.3333, 0.5, 0.2307], ["H", 0.5, 0.8333, 0.2307], ["H", 0.6667, 0.6667, 0.2307], ["H", 0.6667, 0.1667, 0.2307], ["H", 0.8333, 0.5, 0.2307], ["H", 0.0, 0.8333, 0.2307], ["H", 1.0, 0.3333, 0.2307], ["O", 0.8571, 0.0233, 0.9255], ["O", 0.7739, 0.9769, 0.8222], ["O", 0.7167, 0.737, 0.7985], ["Nb", 0.2193, 0.3487, 0.6391], ["Ga", 0.6497, 0.6447, 0.9422], ["Nb", 0.5253, 0.3249, 0.9383], ["O", 0.2778, 0.4659, 0.668], ["O", 0.0136, 0.3712, 0.7677], ["Nb", 0.7556, 0.6812, 0.6286], ["O", 0.0056, 0.5047, 0.5733], ["O", 0.5635, 0.4258, 0.8217], ["O", 0.988, 0.9001, 0.8176], ["Ga", 0.893, 0.1491, 0.6437], ["Ga", 0.6392, 0.9239, 0.8465], ["O", 0.8724, 0.1342, 0.7345], ["O", 0.4738, 0.3436, 0.7255], ["O", 0.6812, 0.3514, 0.5722], ["Nb", 0.8167, 0.7987, 0.8759], ["O", 0.9841, 0.1218, 0.783], ["O", 0.6537, 0.4953, 0.9265], ["O", 0.6207, 0.7765, 0.8677], ["O", 0.3503, 0.1172, 0.8242], ["O", 0.1853, 0.8693, 0.5711], ["O", 0.0074, 0.4167, 0.7118], ["Nb", 0.0033, 0.7274, 0.8421], ["O", 0.2531, 0.5073, 0.6148], ["O", 0.5426, 0.8892, 0.9125], ["Ga", 0.2479, 0.9802, 0.9446], ["Ga", 0.9895, 0.1501, 0.5854], ["Ga", 0.8472, 0.5106, 0.5911], ["O", 0.7319, 0.0921, 0.6251], ["O", 0.88, 0.6779, 0.5716], ["O", 0.0022, 0.8334, 0.8715], ["O", 0.8279, 0.7206, 0.9614], ["O", 0.3556, 0.3332, 0.926], ["O", 0.8032, 0.1359, 0.9668], ["Nb", 0.3211, 0.4619, 0.9418], ["Nb", 0.7297, 0.5816, 0.8062], ["Ga", 0.1515, 0.4845, 0.5859], ["O", 0.8227, 0.3506, 0.61], ["O", 0.3741, 0.3452, 0.6207], ["O", 0.9987, 0.0121, 0.9691], ["Nb", 0.8738, 0.9334, 0.7994], ["O", 0.4416, 0.8371, 0.6117], ["Ga", 0.2007, 0.6756, 0.8834], ["O", 0.1995, 0.959, 0.6135], ["O", 0.1297, 0.6898, 0.9146], ["O", 0.3195, 0.6119, 0.881], ["O", 0.4704, 0.1164, 0.8667], ["O", 0.8847, 0.8857, 0.7605], ["O", 0.3116, 0.6312, 0.5708], ["O", 0.3411, 0.1448, 0.9627], ["O", 0.2099, 0.3473, 0.968], ["Nb", 0.0294, 0.8456, 0.5977], ["O", 0.0515, 0.6192, 0.861], ["O", 0.5368, 0.2224, 0.9121], ["O", 0.4604, 0.248, 0.7766], ["Nb", 0.6669, 0.0027, 0.9463], ["O", 0.0236, 0.3258, 0.657], ["O", 0.2587, 0.3259, 0.8037], ["O", 0.2747, 0.4206, 0.7518], ["O", 0.4874, 0.4688, 0.5723], ["O", 0.3548, 0.9698, 0.9196], ["Nb", 0.9211, 0.9054, 0.941], ["O", 0.7851, 0.7636, 0.9114], ["Nb", 0.1447, 0.3047, 0.7753], ["Nb", 0.9773, 0.0363, 0.7399], ["Nb", 0.4047, 0.2773, 0.8072], ["Ga", 0.0557, 0.0918, 0.6812], ["O", 0.5028, 0.5083, 0.9653], ["O", 0.5183, 0.9855, 0.9651], ["O", 0.167, 0.1656, 0.7518], ["O", 0.0849, 0.9414, 0.927], ["O", 0.8804, 0.9891, 0.8737], ["O", 0.6909, 0.5025, 0.7741], ["Nb", 0.1563, 0.6313, 0.946], ["Nb", 0.8363, 0.1161, 0.8935], ["O", 0.5137, 0.034, 0.573], ["O", 0.6759, 0.8395, 0.9615], ["O", 0.6032, 0.7938, 0.573], ["O", 0.7017, 0.1368, 0.9178], ["O", 0.7693, 0.6691, 0.6608], ["Ga", 0.5912, 0.359, 0.7507], ["O", 0.0183, 0.9778, 0.7104], ["O", 0.9683, 0.2807, 0.887], ["O", 0.9083, 0.6076, 0.812], ["O", 0.6303, 0.3149, 0.9656], ["O", 0.8259, 0.1518, 0.5737], ["O", 0.6737, 0.0586, 0.8708], ["O", 0.1859, 0.8181, 0.9645], ["O", 0.0353, 0.205, 0.6184], ["Nb", 0.8966, 0.3147, 0.7385], ["O", 0.1882, 0.1862, 0.6575], ["O", 0.8845, 0.0409, 0.6702], ["O", 0.5182, 0.1814, 0.6104], ["O", 0.946, 0.6696, 0.6156], ["O", 0.788, 0.6711, 0.8469], ["Ga", 0.4862, 0.7209, 0.8954], ["O", 0.4941, 0.9216, 0.8282], ["Nb", 0.466, 0.7073, 0.5987], ["Nb", 0.3712, 0.9663, 0.8431], ["Ga", 0.1146, 0.3879, 0.6873], ["O", 0.189, 0.8424, 0.8301], ["O", 0.3646, 0.1812, 0.5733], ["Ga", 0.3529, 0.0184, 0.5903], ["O", 0.1306, 0.3191, 0.5709], ["O", 0.0059, 0.0012, 0.5731], ["O", 0.1458, 0.2581, 0.7061], ["O", 0.8946, 0.87, 0.6168], ["O", 0.0003, 0.5195, 0.965], ["O", 0.3181, 0.6469, 0.9648], ["O", 0.6753, 0.4901, 0.6114], ["Ga", 0.3, 0.3103, 0.727], ["Nb", 0.5051, 0.0453, 0.898], ["O", 0.4942, 0.6265, 0.9241], ["Nb", 0.6883, 0.1788, 0.5995], ["Nb", 0.4995, 0.3493, 0.5965], ["O", 0.1826, 0.4918, 0.9276], ["O", 0.3406, 0.864, 0.8741], ["O", 0.7326, 0.3183, 0.7425], ["O", 0.5797, 0.6747, 0.6226]]}, "definitions": "The barrier for holes is the channel's valence edge less the insulator's, and that for electrons is the insulator's conduction edge less the channel's. By our own rule, the glass's valence edge passes over one filled level for every 20 anions, which in oxides usually puts it 0.2 to 0.7 eV under the highest, and with nitrogen can put it further. Its conduction edge passes over up to as many empty levels that are spread over fewer than ten atoms.", "run_times": ["r²SCAN and HSE06 on the channel's crystal (4 atoms): 11 s on 16 vCPUs (Intel Xeon).", "melt, quench and vibrations of the glass with PET-MAD, 6 runs (105 atoms): 1,709 to 2,204 s each on 4 vCPUs (AMD EPYC, Intel Xeon).", "r²SCAN relaxation of the glass in the DFT code, 6 runs (105 atoms): 209 to 713 s each on 16 vCPUs (AMD EPYC).", "levels of the glass in the DFT code, once with HSE06 and twice with dielectric-dependent PBE0, 6 runs (105 atoms): 362 to 730 s each on 16 vCPUs (AMD EPYC, Intel Xeon).", "melt and quench of the insulator on the channel with PET-MAD, 10 runs (289 atoms): 791 to 2,173 s each on 16 vCPUs (AMD EPYC, Intel Xeon).", "r²SCAN relaxation of the stack in the DFT code, 10 runs (379 atoms): 375 to 1,860 s each on 16 vCPUs (AMD EPYC, Intel Xeon)."]}